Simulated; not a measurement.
{"formula": "CsK2CrO4", "space_group": "I-42m", "property": "electric field gradients and quadrupole couplings", "method": {"name": "r²SCAN+U (U = 1 eV on Cr)", "program": "dft", "known_error": "In our tests on 74 crystals, none a known magnet or with a U, 83 quadrupole couplings lay typically 10% from the measured ones, but small ones can be far off, and in four salts with nearly degenerate d orbitals Fe's Mössbauer splittings were mostly 1.6 to 3 times too large."}, "notes": ["The gradients are for atoms at rest. Vzz is the tensor's principal value of largest size. A coupling is the size of eQVzz/h, for the isotope's tabulated quadrupole moment Q (Stone, IAEA, INDC(NDS)-0833, 2021).", "The gradients are those of the magnetic state, whose order, uneven filling of the orbitals or slight distortion can give a site a gradient or an asymmetry that the structure's symmetry forbids. Where it makes a site's atoms differ, the largest is given. An NQR line leaves out the hyperfine field of that order, which would split it.", "The remaining notes are on the crystal's structure and ground state.", "r²SCAN+U can choose the wrong magnetic order, or give one to a crystal that really has none."], "caution": "The crystal's structure or ground state is in some doubt; see the notes after the results.", "structure": {"cell": {"a": 6.396, "c": 7.712}, "sites": [["Cs", "2a", 0, 0, 0], ["K", "4d", 0, 0.5, 0.25], ["Cr", "2b", 0, 0, 0.5], ["O", "8i", 0.1585, 0.1585, 0.38]], "relaxed_in": "r²SCAN+U (U = 1 eV on Cr)", "starting_structure": "a calculated one, made by putting other elements into a structure from the Materials Project or the Crystallography Open Database and relaxing it with the learned potential PET-OMat"}, "values": {"sites": {"Cs": {"Vzz_1e21_V_per_m2": -6.77, "asymmetry": 0.0, "isotope": "133Cs", "quadrupole_coupling_size_MHz": 0.562, "highest_NQR_line_MHz": 0.12}, "K": {"Vzz_1e21_V_per_m2": 4.05, "asymmetry": 0.0, "Vzz_axis": "along c", "isotope": "39K", "quadrupole_coupling_size_MHz": 5.9, "highest_NQR_line_MHz": 2.95}, "Cr": {"Vzz_1e21_V_per_m2": -8.29, "asymmetry": 0.0, "isotope": "53Cr", "quadrupole_coupling_size_MHz": 30.1, "highest_NQR_line_MHz": 15.0}, "O": {"Vzz_1e21_V_per_m2": 3.92, "asymmetry": 0.78, "isotope": "17O", "quadrupole_coupling_size_MHz": 2.42, "highest_NQR_line_MHz": 0.665}}}, "ground_state": {"method": "r²SCAN+U", "program": "dft", "energy_above_hull_meV_per_atom": 29, "magnetic_order": "ferromagnetic", "kind_of_order_is_decided_in_this_method": false}, "notes_on_the_results": {"notes": ["The remaining notes are on the crystal's structure and ground state.", "The magnetic order is undecided, since the lowest states are too close to rank with confidence.", "The gap depends on the order: in r²SCAN+U and on the same k-points, another state, with opposed spins and no net moment, has a gap that is 0.17 eV wider.", "The electrons with a U may settle in several states, and this is the lowest that a search found in this cell.", "In our tests on oxides of tetravalent or pentavalent Cr, so narrow a gap in r²SCAN with a U was typically a quarter of HSE06's. So it may be several times too narrow, though the only one that we could set against measurement was too wide."]}, "run_times": {"this_property": ["r²SCAN+U single point with electric field gradients (8 atoms, 256 k-points, spin-polarised): 37 s on 4 vCPUs (Intel Xeon)."]}}